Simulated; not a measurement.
{"material": "amorphous Zr₀.₉Sc₀.₁O₁.₁₉N₀.₅₁ on GaN", "family": "amorphous insulators on GaN and silicon carbide", "design": {"channel": "GaN", "host": "Zr", "guest": "Sc", "share": 0.1, "nitrogen": 0.3}, "what": "one periodic stack of amorphous Zr₀.₉Sc₀.₁O₁.₁₉N₀.₅₁ and GaN(0001), with two interfaces", "formula": "Ga120Sc4Zr36H18N142O54", "method": "Quenched from the melt with the learned potential PET-MAD, and partly relaxed in r²SCAN with the channel's inner planes held. The barriers use this stack's line-up, HSE06 edges for the channel, and dielectric-dependent PBE0 edges for the vibrating glass. The channel is two mirrored halves, whose backs are capped with hydrogen and face each other across a gap.", "check_against_measurements": {"summary": "Barriers for holes were compared with 18 photoemission values from three groups, mostly of simple oxides on GaN. A change of insulator within one group's values was 0.63 eV off, against 1.03 eV for predicting no change, but among the metal oxides alone it was hardly better than predicting no change. Barriers for electrons failed the same check (1.6 eV off, no better than no change), and oxynitrides, the interface's own dipole and the other properties are unchecked.", "properties": {"barrier for holes": {"bar": "missed, with an error in a change of 0.63 eV, where 0.5 was allowed and predicting no change gives 1.03", "least_change_taken_as_resolved": "0.65 eV"}}, "failed": {"barrier for electrons": "an error in a change of 1.63 eV, against a bar of 0.50 and 1.60 for predicting no change"}}, "known_limit": "Against 12 measured cases on GaN and SiC, ten of this method's conduction edges were within about 0.8 eV, as often high as low. MgO's was about 3 eV too low, and that of an oxide of Al and Ti 1.5 eV too high. So a change in the barrier for electrons between insulators was no better than predicting none.", "caveats": ["By our own rule, a cell is partly crystallised if its cations' strongest Bragg peak is over half a perfect crystal's. Glassy ones have 0.15 to 0.4 of it, and some lie between.", "The hybrid's gaps of these glasses can miss those of real films by about 2 eV either way. Silica's is 9.9 eV against a measured 8.9 (Afanas'ev and Stesmans, 2000), and MgO's barriers on GaN are 2.3 eV for holes and 0.1 for electrons, against a measured 1.2 and 2.8 (Supardan and colleagues, 2019)."], "against_photoemission": "This very pair wasn't compared. In the check's ZrO₂ on GaN, the insulator's conduction edge over the channel's valence edge is 0.32 eV below one group's measured value, and the barrier for holes is 0.75 eV above one group's measured value. Nitrogen moves the valence edge, and this design may miss by another amount.", "quench_ps": 13.8, "partly_crystallised": false, "strongest_bragg_peak_of_the_cations": 0.25, "barriers_ev": {"electrons": 0.579, "holes": 0.142}, "r2scan_gap_at_one_k_point_ev": 1.996, "largest_force_left_ev_angstrom": 0.151, "structure_from_learned_potential": {"lattice_angstrom": [[9.567, 5.524, 0.0], [-9.567, 5.524, 0.0], [0.0, 0.0, 44.749]], "sites_fractional": [["Ga", 0.998, 0.4913, 0.6278], ["Ga", 0.1727, 0.8325, 0.6256], ["Ga", 0.0029, 0.9961, 0.6272], ["Ga", 0.1746, 0.3315, 0.6293], ["Ga", 0.3332, 0.6622, 0.627], ["Ga", 0.3354, 0.1617, 0.6252], ["Ga", 0.5039, 0.4978, 0.6246], ["Ga", 0.6645, 0.8244, 0.6281], ["Ga", 0.506, 0.9952, 0.6264], ["Ga", 0.6696, 0.332, 0.6263], ["Ga", 0.8372, 0.6633, 0.6246], ["Ga", 0.8384, 0.162, 0.627], ["N", 0.1652, 0.6611, 0.6138], ["N", 0.3395, 0.997, 0.6121], ["N", 0.1683, 0.1628, 0.6127], ["N", 0.3361, 0.498, 0.6125], ["N", 0.4993, 0.8273, 0.6123], ["N", 0.5026, 0.3296, 0.6121], ["N", 0.6702, 0.664, 0.6116], ["N", 0.8336, 0.9935, 0.6136], ["N", 0.6721, 0.1651, 0.6135], ["N", 0.8362, 0.4951, 0.6118], ["N", 0.0057, 0.8326, 0.6122], ["N", 0.0051, 0.3282, 0.6134], ["Ga", 0.1662, 0.6655, 0.5693], ["Ga", 0.3343, 0.9996, 0.5685], ["Ga", 0.1665, 0.1665, 0.5691], ["Ga", 0.333, 0.4994, 0.5689], ["Ga", 0.4998, 0.8322, 0.5689], ["Ga", 0.5005, 0.333, 0.5684], ["Ga", 0.667, 0.667, 0.5684], ["Ga", 0.8332, 0.9989, 0.5694], ["Ga", 0.6676, 0.1666, 0.5691], ["Ga", 0.834, 0.4992, 0.5685], ["Ga", 0.0009, 0.8339, 0.5686], ["Ga", 0.001, 0.3326, 0.5695], ["N", 0.0, 0.5, 0.5547], ["N", 0.1667, 0.8333, 0.5547], ["N", 0.0, 0.0, 0.5547], ["N", 0.1667, 0.3333, 0.5547], ["N", 0.3333, 0.6667, 0.5547], ["N", 0.3333, 0.1667, 0.5547], ["N", 0.5, 0.5, 0.5547], ["N", 0.6667, 0.8333, 0.5547], ["N", 0.5, 0.0, 0.5547], ["N", 0.6667, 0.3333, 0.5547], ["N", 0.8333, 0.6667, 0.5547], ["N", 0.8333, 0.1667, 0.5547], ["Ga", 0.0, 0.5, 0.5109], ["Ga", 0.1667, 0.8333, 0.5109], ["Ga", 0.0, 0.0, 0.5109], ["Ga", 0.1667, 0.3333, 0.5109], ["Ga", 0.3333, 0.6667, 0.5109], ["Ga", 0.3333, 0.1667, 0.5109], ["Ga", 0.5, 0.5, 0.5109], ["Ga", 0.6667, 0.8333, 0.5109], ["Ga", 0.5, 0.0, 0.5109], ["Ga", 0.6667, 0.3333, 0.5109], ["Ga", 0.8333, 0.6667, 0.5109], ["Ga", 0.8333, 0.1667, 0.5109], ["N", 0.1667, 0.6667, 0.4966], ["N", 0.3333, 1.0, 0.4966], ["N", 0.1667, 0.1667, 0.4966], ["N", 0.3333, 0.5, 0.4966], ["N", 0.5, 0.8333, 0.4966], ["N", 0.5, 0.3333, 0.4966], ["N", 0.6667, 0.6667, 0.4966], ["N", 0.8333, 1.0, 0.4966], ["N", 0.6667, 0.1667, 0.4966], ["N", 0.8333, 0.5, 0.4966], ["N", 0.0, 0.8333, 0.4966], ["N", 1.0, 0.3333, 0.4966], ["Ga", 0.1667, 0.6667, 0.4529], ["Ga", 0.3333, 1.0, 0.4529], ["Ga", 0.1667, 0.1667, 0.4529], ["Ga", 0.3333, 0.5, 0.4529], ["Ga", 0.5, 0.8333, 0.4529], ["Ga", 0.5, 0.3333, 0.4529], ["Ga", 0.6667, 0.6667, 0.4529], ["Ga", 0.8333, 1.0, 0.4529], ["Ga", 0.6667, 0.1667, 0.4529], ["Ga", 0.8333, 0.5, 0.4529], ["Ga", 0.0, 0.8333, 0.4529], ["Ga", 1.0, 0.3333, 0.4529], ["N", 0.0, 0.5, 0.4386], ["N", 0.1667, 0.8333, 0.4386], ["N", 0.0, 0.0, 0.4386], ["N", 0.1667, 0.3333, 0.4386], ["N", 0.3333, 0.6667, 0.4386], ["N", 0.3333, 0.1667, 0.4386], ["N", 0.5, 0.5, 0.4386], ["N", 0.6667, 0.8333, 0.4386], ["N", 0.5, 0.0, 0.4386], ["N", 0.6667, 0.3333, 0.4386], ["N", 0.8333, 0.6667, 0.4386], ["N", 0.8333, 0.1667, 0.4386], ["Ga", 0.0, 0.5, 0.3948], ["Ga", 0.1667, 0.8333, 0.3948], ["Ga", 0.0, 0.0, 0.3948], ["Ga", 0.1667, 0.3333, 0.3948], ["Ga", 0.3333, 0.6667, 0.3948], ["Ga", 0.3333, 0.1667, 0.3948], ["Ga", 0.5, 0.5, 0.3948], ["Ga", 0.6667, 0.8333, 0.3948], ["Ga", 0.5, 0.0, 0.3948], ["Ga", 0.6667, 0.3333, 0.3948], ["Ga", 0.8333, 0.6667, 0.3948], ["Ga", 0.8333, 0.1667, 0.3948], ["N", 0.1667, 0.6667, 0.3805], ["N", 0.3333, 1.0, 0.3805], ["N", 0.1667, 0.1667, 0.3805], ["N", 0.3333, 0.5, 0.3805], ["N", 0.5, 0.8333, 0.3805], ["N", 0.5, 0.3333, 0.3805], ["N", 0.6667, 0.6667, 0.3805], ["N", 0.8333, 1.0, 0.3805], ["N", 0.6667, 0.1667, 0.3805], ["N", 0.8333, 0.5, 0.3805], ["N", 0.0, 0.8333, 0.3805], ["N", 1.0, 0.3333, 0.3805], ["H", 0.3333, 1.0, 0.3577], ["H", 0.1667, 0.1667, 0.3577], ["H", 0.3333, 0.5, 0.3577], ["H", 0.5, 0.8333, 0.3577], ["H", 0.6667, 0.6667, 0.3577], ["H", 0.6667, 0.1667, 0.3577], ["H", 0.8333, 0.5, 0.3577], ["H", 0.0, 0.8333, 0.3577], ["H", 1.0, 0.3333, 0.3577], ["Ga", 0.0028, 0.5092, 0.9995], ["Ga", 0.1681, 0.84, 0.9996], ["Ga", 0.0047, 0.0062, 0.9997], ["Ga", 0.1701, 0.3391, 0.0028], ["Ga", 0.3374, 0.6763, 0.9983], ["Ga", 0.3414, 0.1751, 0.9992], ["Ga", 0.5024, 0.5068, 0.0006], ["Ga", 0.67, 0.8419, 1.0], ["Ga", 0.5013, 0.0063, 0.0007], ["Ga", 0.6717, 0.3405, 0.0009], ["Ga", 0.8358, 0.6773, 0.9994], ["Ga", 0.8361, 0.1753, 0.0], ["N", 0.1702, 0.6728, 0.0143], ["N", 0.3356, 0.0066, 0.0142], ["N", 0.1723, 0.1726, 0.0146], ["N", 0.3368, 0.5085, 0.0143], ["N", 0.5033, 0.8397, 0.0141], ["N", 0.5057, 0.3417, 0.0147], ["N", 0.6693, 0.6749, 0.0138], ["N", 0.8367, 0.0081, 0.0137], ["N", 0.6683, 0.1724, 0.0145], ["N", 0.8365, 0.5095, 0.0138], ["N", 0.0019, 0.8393, 0.0147], ["N", 0.0017, 0.3404, 0.0142], ["Ga", 0.1674, 0.6675, 0.0577], ["Ga", 0.3333, 0.0007, 0.0578], ["Ga", 0.1676, 0.1668, 0.0581], ["Ga", 0.3343, 0.5019, 0.0581], ["Ga", 0.5002, 0.8336, 0.0579], ["Ga", 0.5005, 0.334, 0.0581], ["Ga", 0.6675, 0.6679, 0.0579], ["Ga", 0.834, 0.001, 0.0577], ["Ga", 0.6668, 0.1672, 0.0582], ["Ga", 0.8341, 0.5017, 0.0578], ["Ga", 0.0004, 0.8339, 0.058], ["Ga", 0.9998, 0.3343, 0.0581], ["N", 0.0, 0.5, 0.0723], ["N", 0.1667, 0.8333, 0.0723], ["N", 0.0, 0.0, 0.0723], ["N", 0.1667, 0.3333, 0.0723], ["N", 0.3333, 0.6667, 0.0723], ["N", 0.3333, 0.1667, 0.0723], ["N", 0.5, 0.5, 0.0723], ["N", 0.6667, 0.8333, 0.0723], ["N", 0.5, 0.0, 0.0723], ["N", 0.6667, 0.3333, 0.0723], ["N", 0.8333, 0.6667, 0.0723], ["N", 0.8333, 0.1667, 0.0723], ["Ga", 0.0, 0.5, 0.1161], ["Ga", 0.1667, 0.8333, 0.1161], ["Ga", 0.0, 0.0, 0.1161], ["Ga", 0.1667, 0.3333, 0.1161], ["Ga", 0.3333, 0.6667, 0.1161], ["Ga", 0.3333, 0.1667, 0.1161], ["Ga", 0.5, 0.5, 0.1161], ["Ga", 0.6667, 0.8333, 0.1161], ["Ga", 0.5, 0.0, 0.1161], ["Ga", 0.6667, 0.3333, 0.1161], ["Ga", 0.8333, 0.6667, 0.1161], ["Ga", 0.8333, 0.1667, 0.1161], ["N", 0.1667, 0.6667, 0.1304], ["N", 0.3333, 1.0, 0.1304], ["N", 0.1667, 0.1667, 0.1304], ["N", 0.3333, 0.5, 0.1304], ["N", 0.5, 0.8333, 0.1304], ["N", 0.5, 0.3333, 0.1304], ["N", 0.6667, 0.6667, 0.1304], ["N", 0.8333, 1.0, 0.1304], ["N", 0.6667, 0.1667, 0.1304], ["N", 0.8333, 0.5, 0.1304], ["N", 0.0, 0.8333, 0.1304], ["N", 1.0, 0.3333, 0.1304], ["Ga", 0.1667, 0.6667, 0.1741], ["Ga", 0.3333, 1.0, 0.1741], ["Ga", 0.1667, 0.1667, 0.1741], ["Ga", 0.3333, 0.5, 0.1741], ["Ga", 0.5, 0.8333, 0.1741], ["Ga", 0.5, 0.3333, 0.1741], ["Ga", 0.6667, 0.6667, 0.1741], ["Ga", 0.8333, 1.0, 0.1741], ["Ga", 0.6667, 0.1667, 0.1741], ["Ga", 0.8333, 0.5, 0.1741], ["Ga", 0.0, 0.8333, 0.1741], ["Ga", 1.0, 0.3333, 0.1741], ["N", 0.0, 0.5, 0.1884], ["N", 0.1667, 0.8333, 0.1884], ["N", 0.0, 0.0, 0.1884], ["N", 0.1667, 0.3333, 0.1884], ["N", 0.3333, 0.6667, 0.1884], ["N", 0.3333, 0.1667, 0.1884], ["N", 0.5, 0.5, 0.1884], ["N", 0.6667, 0.8333, 0.1884], ["N", 0.5, 0.0, 0.1884], ["N", 0.6667, 0.3333, 0.1884], ["N", 0.8333, 0.6667, 0.1884], ["N", 0.8333, 0.1667, 0.1884], ["Ga", 0.0, 0.5, 0.2322], ["Ga", 0.1667, 0.8333, 0.2322], ["Ga", 0.0, 0.0, 0.2322], ["Ga", 0.1667, 0.3333, 0.2322], ["Ga", 0.3333, 0.6667, 0.2322], ["Ga", 0.3333, 0.1667, 0.2322], ["Ga", 0.5, 0.5, 0.2322], ["Ga", 0.6667, 0.8333, 0.2322], ["Ga", 0.5, 0.0, 0.2322], ["Ga", 0.6667, 0.3333, 0.2322], ["Ga", 0.8333, 0.6667, 0.2322], ["Ga", 0.8333, 0.1667, 0.2322], ["N", 0.1667, 0.6667, 0.2465], ["N", 0.3333, 1.0, 0.2465], ["N", 0.1667, 0.1667, 0.2465], ["N", 0.3333, 0.5, 0.2465], ["N", 0.5, 0.8333, 0.2465], ["N", 0.5, 0.3333, 0.2465], ["N", 0.6667, 0.6667, 0.2465], ["N", 0.8333, 1.0, 0.2465], ["N", 0.6667, 0.1667, 0.2465], ["N", 0.8333, 0.5, 0.2465], ["N", 0.0, 0.8333, 0.2465], ["N", 1.0, 0.3333, 0.2465], ["H", 0.3333, 1.0, 0.2693], ["H", 0.1667, 0.1667, 0.2693], ["H", 0.3333, 0.5, 0.2693], ["H", 0.5, 0.8333, 0.2693], ["H", 0.6667, 0.6667, 0.2693], ["H", 0.6667, 0.1667, 0.2693], ["H", 0.8333, 0.5, 0.2693], ["H", 0.0, 0.8333, 0.2693], ["H", 1.0, 0.3333, 0.2693], ["O", 0.1603, 0.6738, 0.9083], ["Zr", 0.8394, 0.3544, 0.9287], ["Zr", 0.5303, 0.3603, 0.9355], ["O", 0.805, 0.689, 0.7249], ["Zr", 0.9987, 0.6893, 0.9341], ["O", 0.6702, 0.1758, 0.9059], ["O", 0.516, 0.5176, 0.9588], ["Zr", 0.8663, 0.0247, 0.8158], ["O", 0.9842, 0.4547, 0.6689], ["O", 0.0087, 0.988, 0.6698], ["O", 0.1242, 0.8319, 0.8381], ["O", 0.6364, 0.2552, 0.8414], ["Sc", 0.9565, 0.6528, 0.8216], ["N", 0.3611, 0.2069, 0.957], ["Zr", 0.3638, 0.3955, 0.8756], ["N", 0.3998, 0.1561, 0.7257], ["O", 0.9901, 0.3306, 0.7199], ["Zr", 0.5037, 0.1214, 0.8754], ["O", 0.4979, 0.9464, 0.7851], ["N", 0.1974, 0.3241, 0.671], ["O", 0.8718, 0.0157, 0.7224], ["N", 0.0111, 0.0179, 0.9578], ["Zr", 0.284, 0.5593, 0.8151], ["Zr", 0.1337, 0.9698, 0.871], ["O", 0.9708, 0.493, 0.844], ["N", 0.695, 0.8701, 0.8359], ["Zr", 0.5271, 0.1026, 0.7541], ["Zr", 0.0217, 0.2441, 0.7607], ["O", 0.6835, 0.3495, 0.6686], ["O", 0.6128, 0.5236, 0.7791], ["O", 0.8166, 0.5121, 0.9081], ["Zr", 0.1799, 0.1779, 0.94], ["O", 0.2733, 0.9741, 0.7812], ["O", 0.1833, 0.4012, 0.7828], ["O", 0.8882, 0.4779, 0.7917], ["N", 0.8552, 0.181, 0.7877], ["Zr", 0.636, 0.6749, 0.8148], ["O", 0.5023, 0.4806, 0.7198], ["O", 0.2783, 0.7, 0.8445], ["N", 0.1932, 0.2443, 0.7288], ["O", 0.1886, 0.8548, 0.6685], ["Sc", 0.51, 0.6589, 0.9298], ["N", 0.1843, 0.1939, 0.8928], ["O", 0.6294, 0.2751, 0.7813], ["O", 0.3561, 0.277, 0.7815], ["N", 0.6553, 0.1228, 0.7192], ["O", 0.9493, 0.7203, 0.776], ["Zr", 0.4752, 0.6411, 0.6938], ["Zr", 0.1753, 0.5064, 0.9385], ["O", 0.8396, 0.1492, 0.6707], ["Zr", 0.2303, 0.1085, 0.7551], ["N", 0.0124, 0.3716, 0.9029], ["Zr", 0.5479, 0.8087, 0.8663], ["Zr", 0.7544, 0.6381, 0.8835], ["O", 0.8454, 0.7092, 0.9569], ["N", 0.3445, 0.684, 0.9553], ["O", 0.543, 0.509, 0.9021], ["Zr", 0.3471, 0.2977, 0.6948], ["Zr", 0.1543, 0.7874, 0.7531], ["O", 0.4931, 0.9558, 0.8498], ["Zr", 0.4312, 0.7706, 0.7569], ["Sc", 0.03, 0.1701, 0.6928], ["N", 0.3527, 0.8774, 0.7305], ["Zr", 0.148, 0.5323, 0.7008], ["N", 0.6792, 0.7696, 0.8987], ["Zr", 0.89, 0.872, 0.7501], ["Zr", 0.3723, 0.0001, 0.6935], ["O", 0.8724, 0.1857, 0.8454], ["Zr", 0.3868, 0.4545, 0.7594], ["Zr", 0.1238, 0.5377, 0.8729], ["O", 0.7728, 0.8369, 0.7856], ["O", 0.4519, 0.3931, 0.8383], ["Zr", 0.6698, 0.0219, 0.9329], ["N", 0.0883, 0.916, 0.7308], ["O", 0.0121, 0.041, 0.8476], ["O", 0.6808, 0.3506, 0.9587], ["O", 0.8579, 0.0555, 0.909], ["N", 0.9671, 0.8165, 0.8986], ["N", 0.317, 0.5763, 0.7291], ["Zr", 0.8103, 0.299, 0.8175], ["O", 0.8119, 0.1884, 0.9584], ["O", 0.5178, 0.9924, 0.668], ["Zr", 0.0094, 0.8167, 0.6891], ["O", 0.1897, 0.4108, 0.8511], ["O", 0.5026, 0.9987, 0.9585], ["O", 0.2392, 0.7078, 0.787], ["O", 0.3196, 0.5383, 0.9029], ["O", 0.5112, 0.4906, 0.667], ["O", 0.5843, 0.8021, 0.727], ["Zr", 0.3313, 0.8959, 0.8201], ["Zr", 0.8031, 0.2984, 0.6967], ["N", 0.6302, 0.8026, 0.6693], ["N", 0.9954, 0.5079, 0.9564], ["O", 0.6765, 0.8548, 0.9567], ["O", 0.3498, 0.1541, 0.6666], ["O", 0.0725, 0.6515, 0.7177], ["N", 0.1658, 0.8335, 0.9575], ["O", 0.4649, 0.6191, 0.8463], ["O", 0.4667, 0.2654, 0.8939], ["O", 0.3119, 0.6368, 0.6692], ["O", 0.7632, 0.4289, 0.7231], ["Sc", 0.4836, 0.2682, 0.8145], ["O", 0.0255, 0.0648, 0.7765], ["Zr", 0.6962, 0.5256, 0.6918], ["Zr", 0.775, 0.5191, 0.7632], ["Zr", 0.9968, 0.1932, 0.8796], ["N", 0.7776, 0.6355, 0.8387], ["O", 0.3028, 0.9734, 0.8954], ["O", 0.354, 0.0862, 0.8387], ["Zr", 0.6884, 0.9685, 0.6978], ["Zr", 0.857, 0.879, 0.9298], ["N", 0.8474, 0.6608, 0.6663], ["Zr", 0.3269, 0.8556, 0.9326], ["N", 0.4488, 0.6287, 0.7868], ["O", 0.1728, 0.343, 0.96], ["O", 0.5049, 0.8776, 0.9073]]}, "structure_after_r2scan": {"lattice_angstrom": [[9.567, 5.524, 0.0], [-9.567, 5.524, 0.0], [0.0, 0.0, 44.749]], "sites_fractional": [["Ga", 0.9959, 0.4897, 0.628], ["Ga", 0.1715, 0.8318, 0.6258], ["Ga", 0.0017, 0.9954, 0.6274], ["Ga", 0.1729, 0.3299, 0.6296], ["Ga", 0.3311, 0.6609, 0.6272], ["Ga", 0.3339, 0.1607, 0.6254], ["Ga", 0.5022, 0.4968, 0.625], ["Ga", 0.6618, 0.8224, 0.6286], ["Ga", 0.5044, 0.9941, 0.6265], ["Ga", 0.6678, 0.3312, 0.6266], ["Ga", 0.8357, 0.6623, 0.6252], ["Ga", 0.8364, 0.161, 0.6275], ["N", 0.1634, 0.66, 0.6137], ["N", 0.3384, 0.9961, 0.6121], ["N", 0.1672, 0.1616, 0.6127], ["N", 0.3348, 0.4972, 0.6126], ["N", 0.4973, 0.8261, 0.6123], ["N", 0.501, 0.3288, 0.6122], ["N", 0.6688, 0.6627, 0.6117], ["N", 0.8318, 0.9924, 0.6139], ["N", 0.6706, 0.1644, 0.6135], ["N", 0.8345, 0.4941, 0.6118], ["N", 0.0045, 0.8318, 0.6123], ["N", 0.0033, 0.3268, 0.6134], ["Ga", 0.166, 0.6654, 0.5694], ["Ga", 0.3342, 0.9996, 0.5687], ["Ga", 0.1663, 0.1665, 0.5693], ["Ga", 0.3329, 0.4994, 0.5691], ["Ga", 0.4996, 0.8321, 0.5691], ["Ga", 0.5005, 0.333, 0.5686], ["Ga", 0.667, 0.6669, 0.5687], ["Ga", 0.833, 0.9987, 0.5697], ["Ga", 0.6676, 0.1666, 0.5693], ["Ga", 0.8339, 0.4992, 0.5687], ["Ga", 0.0007, 0.8338, 0.5688], ["Ga", 0.0008, 0.3324, 0.5697], ["N", 0.0, 0.5, 0.5547], ["N", 0.1667, 0.8333, 0.5547], ["N", 0.0, 0.0, 0.5547], ["N", 0.1667, 0.3333, 0.5547], ["N", 0.3333, 0.6667, 0.5547], ["N", 0.3333, 0.1667, 0.5547], ["N", 0.5, 0.5, 0.5547], ["N", 0.6667, 0.8333, 0.5547], ["N", 0.5, 0.0, 0.5547], ["N", 0.6667, 0.3333, 0.5547], ["N", 0.8333, 0.6667, 0.5547], ["N", 0.8333, 0.1667, 0.5547], ["Ga", 0.0, 0.5, 0.5109], ["Ga", 0.1667, 0.8333, 0.5109], ["Ga", 0.0, 0.0, 0.5109], ["Ga", 0.1667, 0.3333, 0.5109], ["Ga", 0.3333, 0.6667, 0.5109], ["Ga", 0.3333, 0.1667, 0.5109], ["Ga", 0.5, 0.5, 0.5109], ["Ga", 0.6667, 0.8333, 0.5109], ["Ga", 0.5, 0.0, 0.5109], ["Ga", 0.6667, 0.3333, 0.5109], ["Ga", 0.8333, 0.6667, 0.5109], ["Ga", 0.8333, 0.1667, 0.5109], ["N", 0.1667, 0.6667, 0.4966], ["N", 0.3333, 1.0, 0.4966], ["N", 0.1667, 0.1667, 0.4966], ["N", 0.3333, 0.5, 0.4966], ["N", 0.5, 0.8333, 0.4966], ["N", 0.5, 0.3333, 0.4966], ["N", 0.6667, 0.6667, 0.4966], ["N", 0.8333, 1.0, 0.4966], ["N", 0.6667, 0.1667, 0.4966], ["N", 0.8333, 0.5, 0.4966], ["N", 0.0, 0.8333, 0.4966], ["N", 1.0, 0.3333, 0.4966], ["Ga", 0.1667, 0.6667, 0.4529], ["Ga", 0.3333, 1.0, 0.4529], ["Ga", 0.1667, 0.1667, 0.4529], ["Ga", 0.3333, 0.5, 0.4529], ["Ga", 0.5, 0.8333, 0.4529], ["Ga", 0.5, 0.3333, 0.4529], ["Ga", 0.6667, 0.6667, 0.4529], ["Ga", 0.8333, 1.0, 0.4529], ["Ga", 0.6667, 0.1667, 0.4529], ["Ga", 0.8333, 0.5, 0.4529], ["Ga", 0.0, 0.8333, 0.4529], ["Ga", 1.0, 0.3333, 0.4529], ["N", 0.0, 0.5, 0.4386], ["N", 0.1667, 0.8333, 0.4386], ["N", 0.0, 0.0, 0.4386], ["N", 0.1667, 0.3333, 0.4386], ["N", 0.3333, 0.6667, 0.4386], ["N", 0.3333, 0.1667, 0.4386], ["N", 0.5, 0.5, 0.4386], ["N", 0.6667, 0.8333, 0.4386], ["N", 0.5, 0.0, 0.4386], ["N", 0.6667, 0.3333, 0.4386], ["N", 0.8333, 0.6667, 0.4386], ["N", 0.8333, 0.1667, 0.4386], ["Ga", 0.0, 0.5, 0.3948], ["Ga", 0.1667, 0.8333, 0.3948], ["Ga", 0.0, 0.0, 0.3948], ["Ga", 0.1667, 0.3333, 0.3948], ["Ga", 0.3333, 0.6667, 0.3948], ["Ga", 0.3333, 0.1667, 0.3948], ["Ga", 0.5, 0.5, 0.3948], ["Ga", 0.6667, 0.8333, 0.3948], ["Ga", 0.5, 0.0, 0.3948], ["Ga", 0.6667, 0.3333, 0.3948], ["Ga", 0.8333, 0.6667, 0.3948], ["Ga", 0.8333, 0.1667, 0.3948], ["N", 0.1667, 0.6667, 0.3805], ["N", 0.3333, 1.0, 0.3805], ["N", 0.1667, 0.1667, 0.3805], ["N", 0.3333, 0.5, 0.3805], ["N", 0.5, 0.8333, 0.3805], ["N", 0.5, 0.3333, 0.3805], ["N", 0.6667, 0.6667, 0.3805], ["N", 0.8333, 1.0, 0.3805], ["N", 0.6667, 0.1667, 0.3805], ["N", 0.8333, 0.5, 0.3805], ["N", 0.0, 0.8333, 0.3805], ["N", 1.0, 0.3333, 0.3805], ["H", 0.3333, 1.0, 0.3577], ["H", 0.1667, 0.1667, 0.3577], ["H", 0.3333, 0.5, 0.3577], ["H", 0.5, 0.8333, 0.3577], ["H", 0.6667, 0.6667, 0.3577], ["H", 0.6667, 0.1667, 0.3577], ["H", 0.8333, 0.5, 0.3577], ["H", 0.0, 0.8333, 0.3577], ["H", 1.0, 0.3333, 0.3577], ["Ga", 0.9997, 0.5075, 0.9992], ["Ga", 0.1651, 0.8377, 0.9996], ["Ga", 0.0008, 0.0041, 0.9996], ["Ga", 0.1673, 0.3379, 0.0028], ["Ga", 0.3343, 0.6742, 0.9982], ["Ga", 0.3378, 0.1737, 0.9988], ["Ga", 0.5, 0.5052, 0.0006], ["Ga", 0.667, 0.8404, 1.0], ["Ga", 0.4984, 0.0045, 0.0007], ["Ga", 0.6685, 0.3391, 0.001], ["Ga", 0.8331, 0.676, 0.9995], ["Ga", 0.8324, 0.1735, 0.9998], ["N", 0.1674, 0.6709, 0.0144], ["N", 0.333, 0.0054, 0.0141], ["N", 0.1691, 0.1712, 0.0146], ["N", 0.3346, 0.5068, 0.0144], ["N", 0.5006, 0.8383, 0.0142], ["N", 0.5027, 0.34, 0.0147], ["N", 0.6667, 0.6737, 0.014], ["N", 0.8334, 0.0069, 0.0138], ["N", 0.6654, 0.1711, 0.0146], ["N", 0.8337, 0.5083, 0.0139], ["N", 0.9994, 0.8381, 0.0148], ["N", 0.9987, 0.3386, 0.0141], ["Ga", 0.1671, 0.6672, 0.0576], ["Ga", 0.333, 0.0006, 0.0577], ["Ga", 0.1673, 0.1666, 0.058], ["Ga", 0.3341, 0.5018, 0.058], ["Ga", 0.4998, 0.8335, 0.0578], ["Ga", 0.5001, 0.3339, 0.058], ["Ga", 0.6672, 0.6678, 0.0578], ["Ga", 0.8336, 0.0009, 0.0576], ["Ga", 0.6663, 0.1669, 0.0581], ["Ga", 0.8339, 0.5016, 0.0577], ["Ga", 0.0002, 0.8338, 0.0579], ["Ga", 0.9993, 0.3341, 0.058], ["N", 0.0, 0.5, 0.0723], ["N", 0.1667, 0.8333, 0.0723], ["N", 0.0, 0.0, 0.0723], ["N", 0.1667, 0.3333, 0.0723], ["N", 0.3333, 0.6667, 0.0723], ["N", 0.3333, 0.1667, 0.0723], ["N", 0.5, 0.5, 0.0723], ["N", 0.6667, 0.8333, 0.0723], ["N", 0.5, 0.0, 0.0723], ["N", 0.6667, 0.3333, 0.0723], ["N", 0.8333, 0.6667, 0.0723], ["N", 0.8333, 0.1667, 0.0723], ["Ga", 0.0, 0.5, 0.1161], ["Ga", 0.1667, 0.8333, 0.1161], ["Ga", 0.0, 0.0, 0.1161], ["Ga", 0.1667, 0.3333, 0.1161], ["Ga", 0.3333, 0.6667, 0.1161], ["Ga", 0.3333, 0.1667, 0.1161], ["Ga", 0.5, 0.5, 0.1161], ["Ga", 0.6667, 0.8333, 0.1161], ["Ga", 0.5, 0.0, 0.1161], ["Ga", 0.6667, 0.3333, 0.1161], ["Ga", 0.8333, 0.6667, 0.1161], ["Ga", 0.8333, 0.1667, 0.1161], ["N", 0.1667, 0.6667, 0.1304], ["N", 0.3333, 1.0, 0.1304], ["N", 0.1667, 0.1667, 0.1304], ["N", 0.3333, 0.5, 0.1304], ["N", 0.5, 0.8333, 0.1304], ["N", 0.5, 0.3333, 0.1304], ["N", 0.6667, 0.6667, 0.1304], ["N", 0.8333, 1.0, 0.1304], ["N", 0.6667, 0.1667, 0.1304], ["N", 0.8333, 0.5, 0.1304], ["N", 0.0, 0.8333, 0.1304], ["N", 1.0, 0.3333, 0.1304], ["Ga", 0.1667, 0.6667, 0.1741], ["Ga", 0.3333, 1.0, 0.1741], ["Ga", 0.1667, 0.1667, 0.1741], ["Ga", 0.3333, 0.5, 0.1741], ["Ga", 0.5, 0.8333, 0.1741], ["Ga", 0.5, 0.3333, 0.1741], ["Ga", 0.6667, 0.6667, 0.1741], ["Ga", 0.8333, 1.0, 0.1741], ["Ga", 0.6667, 0.1667, 0.1741], ["Ga", 0.8333, 0.5, 0.1741], ["Ga", 0.0, 0.8333, 0.1741], ["Ga", 1.0, 0.3333, 0.1741], ["N", 0.0, 0.5, 0.1884], ["N", 0.1667, 0.8333, 0.1884], ["N", 0.0, 0.0, 0.1884], ["N", 0.1667, 0.3333, 0.1884], ["N", 0.3333, 0.6667, 0.1884], ["N", 0.3333, 0.1667, 0.1884], ["N", 0.5, 0.5, 0.1884], ["N", 0.6667, 0.8333, 0.1884], ["N", 0.5, 0.0, 0.1884], ["N", 0.6667, 0.3333, 0.1884], ["N", 0.8333, 0.6667, 0.1884], ["N", 0.8333, 0.1667, 0.1884], ["Ga", 0.0, 0.5, 0.2322], ["Ga", 0.1667, 0.8333, 0.2322], ["Ga", 0.0, 0.0, 0.2322], ["Ga", 0.1667, 0.3333, 0.2322], ["Ga", 0.3333, 0.6667, 0.2322], ["Ga", 0.3333, 0.1667, 0.2322], ["Ga", 0.5, 0.5, 0.2322], ["Ga", 0.6667, 0.8333, 0.2322], ["Ga", 0.5, 0.0, 0.2322], ["Ga", 0.6667, 0.3333, 0.2322], ["Ga", 0.8333, 0.6667, 0.2322], ["Ga", 0.8333, 0.1667, 0.2322], ["N", 0.1667, 0.6667, 0.2465], ["N", 0.3333, 1.0, 0.2465], ["N", 0.1667, 0.1667, 0.2465], ["N", 0.3333, 0.5, 0.2465], ["N", 0.5, 0.8333, 0.2465], ["N", 0.5, 0.3333, 0.2465], ["N", 0.6667, 0.6667, 0.2465], ["N", 0.8333, 1.0, 0.2465], ["N", 0.6667, 0.1667, 0.2465], ["N", 0.8333, 0.5, 0.2465], ["N", 0.0, 0.8333, 0.2465], ["N", 1.0, 0.3333, 0.2465], ["H", 0.3333, 1.0, 0.2693], ["H", 0.1667, 0.1667, 0.2693], ["H", 0.3333, 0.5, 0.2693], ["H", 0.5, 0.8333, 0.2693], ["H", 0.6667, 0.6667, 0.2693], ["H", 0.6667, 0.1667, 0.2693], ["H", 0.8333, 0.5, 0.2693], ["H", 0.0, 0.8333, 0.2693], ["H", 1.0, 0.3333, 0.2693], ["O", 0.1527, 0.6687, 0.9085], ["Zr", 0.8307, 0.3503, 0.9287], ["Zr", 0.5219, 0.3531, 0.9353], ["O", 0.79, 0.6799, 0.7259], ["Zr", 0.9916, 0.6852, 0.9339], ["O", 0.6591, 0.1711, 0.9064], ["O", 0.5112, 0.5124, 0.9591], ["Zr", 0.8562, 0.0193, 0.8157], ["O", 0.9776, 0.4517, 0.6687], ["O", 0.0072, 0.9872, 0.6697], ["O", 0.1117, 0.8244, 0.8382], ["O", 0.6232, 0.2462, 0.8416], ["Sc", 0.9428, 0.6461, 0.8215], ["N", 0.3504, 0.202, 0.9567], ["Zr", 0.3537, 0.3895, 0.8755], ["N", 0.3907, 0.1516, 0.7259], ["O", 0.9826, 0.3284, 0.72], ["Zr", 0.4921, 0.1137, 0.8754], ["O", 0.4856, 0.9407, 0.7851], ["N", 0.1921, 0.3224, 0.6713], ["O", 0.8626, 0.0108, 0.7224], ["N", 0.0017, 0.0155, 0.9579], ["Zr", 0.2705, 0.5522, 0.8148], ["Zr", 0.1228, 0.9635, 0.8706], ["O", 0.9574, 0.4869, 0.8442], ["N", 0.6826, 0.8652, 0.8363], ["Zr", 0.5189, 0.0978, 0.7543], ["Zr", 0.011, 0.2386, 0.7607], ["O", 0.6779, 0.3475, 0.6686], ["O", 0.5995, 0.5168, 0.7792], ["O", 0.8058, 0.5072, 0.9086], ["Zr", 0.1689, 0.1748, 0.9399], ["O", 0.2598, 0.9667, 0.7812], ["O", 0.1734, 0.3939, 0.7829], ["O", 0.8746, 0.4722, 0.792], ["N", 0.8455, 0.1763, 0.7875], ["Zr", 0.6238, 0.6707, 0.8149], ["O", 0.4914, 0.4744, 0.7201], ["O", 0.2662, 0.6931, 0.8445], ["N", 0.1836, 0.2388, 0.7286], ["O", 0.1863, 0.8536, 0.6682], ["Sc", 0.5002, 0.65, 0.9298], ["N", 0.1744, 0.1891, 0.893], ["O", 0.6176, 0.2676, 0.7817], ["O", 0.3449, 0.2692, 0.7816], ["N", 0.6468, 0.1184, 0.7194], ["O", 0.9373, 0.7147, 0.7762], ["Zr", 0.4663, 0.6357, 0.6941], ["Zr", 0.1684, 0.5025, 0.938], ["O", 0.8329, 0.1459, 0.6709], ["Zr", 0.2188, 0.1023, 0.7551], ["N", 0.0032, 0.3664, 0.9031], ["Zr", 0.5347, 0.8023, 0.8661], ["Zr", 0.7439, 0.6335, 0.8835], ["O", 0.8413, 0.7065, 0.9575], ["N", 0.3369, 0.6785, 0.9555], ["O", 0.5326, 0.5017, 0.9024], ["Zr", 0.3405, 0.2923, 0.6952], ["Zr", 0.1431, 0.7818, 0.7533], ["O", 0.4787, 0.948, 0.8496], ["Zr", 0.4199, 0.7648, 0.7568], ["Sc", 0.0233, 0.166, 0.693], ["N", 0.3414, 0.8722, 0.7303], ["Zr", 0.1404, 0.5293, 0.7006], ["N", 0.6686, 0.7652, 0.8992], ["Zr", 0.8785, 0.8657, 0.7502], ["Zr", 0.37, 0.9987, 0.6935], ["O", 0.8599, 0.1791, 0.8453], ["Zr", 0.3791, 0.4484, 0.76], ["Zr", 0.1112, 0.5321, 0.8727], ["O", 0.7629, 0.8327, 0.786], ["O", 0.4383, 0.3851, 0.8381], ["Zr", 0.6627, 0.0174, 0.9326], ["N", 0.0756, 0.9096, 0.7311], ["O", 0.0014, 0.035, 0.8476], ["O", 0.6719, 0.3459, 0.9591], ["O", 0.8506, 0.0519, 0.9091], ["N", 0.9561, 0.8095, 0.8988], ["N", 0.308, 0.5721, 0.7291], ["Zr", 0.7979, 0.2929, 0.8175], ["O", 0.803, 0.183, 0.9585], ["O", 0.5157, 0.9895, 0.6679], ["Zr", 0.0082, 0.8148, 0.689], ["O", 0.1775, 0.4047, 0.8515], ["O", 0.4942, 0.9917, 0.9588], ["O", 0.2263, 0.7001, 0.7868], ["O", 0.3119, 0.5322, 0.9032], ["O", 0.5073, 0.4883, 0.667], ["O", 0.5741, 0.7994, 0.727], ["Zr", 0.3177, 0.8881, 0.8201], ["Zr", 0.7957, 0.2956, 0.6971], ["N", 0.6246, 0.7958, 0.6696], ["N", 0.9877, 0.5029, 0.9564], ["O", 0.6705, 0.8518, 0.9572], ["O", 0.3457, 0.151, 0.6665], ["O", 0.0642, 0.6496, 0.7172], ["N", 0.1575, 0.8271, 0.9578], ["O", 0.4539, 0.6127, 0.8463], ["O", 0.4562, 0.2584, 0.8939], ["O", 0.3056, 0.6339, 0.6692], ["O", 0.7563, 0.425, 0.7232], ["Sc", 0.4705, 0.2598, 0.8147], ["O", 0.0146, 0.0595, 0.7765], ["Zr", 0.6915, 0.5248, 0.6921], ["Zr", 0.7631, 0.5147, 0.7631], ["Zr", 0.987, 0.1887, 0.8791], ["N", 0.764, 0.6291, 0.8387], ["O", 0.2907, 0.967, 0.8957], ["O", 0.3406, 0.0782, 0.8391], ["Zr", 0.6802, 0.9642, 0.6977], ["Zr", 0.848, 0.8736, 0.93], ["N", 0.844, 0.6604, 0.6667], ["Zr", 0.3196, 0.8526, 0.9325], ["N", 0.4366, 0.6231, 0.7868], ["O", 0.1668, 0.3417, 0.9604], ["O", 0.4957, 0.8774, 0.907]]}, "definitions": "The barrier for holes is the channel's valence edge less the insulator's, and that for electrons is the insulator's conduction edge less the channel's. By our own rule, the glass's valence edge passes over one filled level for every 20 anions, which in oxides usually puts it 0.2 to 0.7 eV under the highest, and with nitrogen can put it further. Its conduction edge passes over up to as many empty levels that are spread over fewer than ten atoms.", "run_times": ["r²SCAN and HSE06 on the channel's crystal (4 atoms): 11 s on 16 vCPUs (Intel Xeon).", "melt, quench and vibrations of the glass with PET-MAD, 6 runs (105 atoms): 1,073 to 1,722 s each on 4 vCPUs (AMD EPYC, Intel Xeon).", "r²SCAN relaxation of the glass in the DFT code, 6 runs (105 atoms): 240 to 597 s each on 16 vCPUs (Intel Xeon).", "levels of the glass in the DFT code, once with HSE06 and twice with dielectric-dependent PBE0, 6 runs (105 atoms): 336 to 486 s each on 16 vCPUs (Intel Xeon).", "melt and quench of the insulator on the channel with PET-MAD, 10 runs (284 atoms): 805 to 1,243 s each on 16 vCPUs (AMD EPYC, Intel Xeon).", "r²SCAN relaxation of the stack in the DFT code, 10 runs (374 atoms): 379 to 1,194 s each on 16 vCPUs (Intel Xeon)."]}